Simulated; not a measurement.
{"formula": "Cu3Au4Ga", "space_group": "Cmmm", "property": "electric field gradients and quadrupole couplings", "method": {"name": "r²SCAN", "program": "dft", "known_error": "These runs use's own PAW data, which differ from the ground state's."}, "notes": ["The gradients are for atoms at rest. Vzz is the tensor's principal value of largest size. A coupling is the size of eQVzz/h, for the isotope's tabulated quadrupole moment Q (Stone, IAEA, INDC(NDS)-0833, 2021). A site's number counts its element's sites in the structure's order.", "Spin–orbit coupling is left out, which can move the gradients at and beside Au. In our tests it moved some heavy elements' by next to nothing, and Bi's in Bi₂Se₃ by over half."], "caution": "Some of these results are doubtful; see the notes after them.", "structure": {"cell": {"a": 4.089, "b": 22.091, "c": 2.811}, "sites": [["Cu", "2a", 0, 0, 0], ["Cu", "4j", 0, 0.2192, 0.5], ["Au", "4i", 0, 0.3259, 0], ["Au", "4j", 0, 0.0998, 0.5], ["Ga", "2c", 0.5, 0, 0.5]], "relaxed_in": "r²SCAN", "starting_structure": "a calculated one from the Alexandria database"}, "values": {"sites": {"Cu1": {"Vzz_1e21_V_per_m2": -3.37, "asymmetry": 0.67, "isotope": "63Cu", "quadrupole_coupling_size_MHz": 17.9, "highest_NQR_line_MHz": 9.61}, "Cu2": {"Vzz_1e21_V_per_m2": 1.66, "asymmetry": 0.15, "isotope": "63Cu", "quadrupole_coupling_size_MHz": 8.86, "highest_NQR_line_MHz": 4.44}, "Au1": {"Vzz_1e21_V_per_m2": -15.0, "asymmetry": 0.69, "Vzz_axis": "along c (towards a neighbouring Au)", "isotope": "197Au", "quadrupole_coupling_size_MHz": 199, "highest_NQR_line_MHz": 107}, "Au2": {"Vzz_1e21_V_per_m2": 14.5, "asymmetry": 0.24, "Vzz_axis": "along a", "isotope": "197Au", "quadrupole_coupling_size_MHz": 192, "highest_NQR_line_MHz": 96.9}, "Ga": {"Vzz_1e21_V_per_m2": 12.8, "asymmetry": 0.4, "isotope": "69Ga", "quadrupole_coupling_size_MHz": 53.1, "highest_NQR_line_MHz": 27.3}}}, "ground_state": {"method": "r²SCAN", "program": "dft", "energy_above_hull_meV_per_atom": 70, "magnetic_order": "none"}, "notes_on_the_results": {"notes": ["By Löwdin's projections in the DFT code, Au1's d orbitals hold 9.76 electrons, and dxy + dx²−y² − (dxz + dyz)/2 − dz² is +0.03, with z along the axis of Vzz; Au2's d orbitals hold 9.75 electrons, and dxy + dx²−y² − (dxz + dyz)/2 − dz² is −0.03, with z along the axis of Vzz. These counts move charge from anions to cations, so they compare only between sites with like neighbours, and to about 0.03 electron. A positive imbalance makes Vzz more positive, but uneven p orbitals, which aren't counted, often outweigh it.", "The gradient at Au1 and Au2 is less sure than the known error says. Those of linear gold(I) were 11 to 38% too small, and those of square-planar gold(III) up to 1.9 mm/s off, most of all where the measured one is near zero.", "At Cu1, Cu2 and Ga, a coarser mesh of k-points may change the gradient by up to a quarter, or by 0.04 × 10²¹ V/m² where it is small.", "The remaining notes are on the crystal's structure and ground state.", "Another structure of this formula, one from Alexandria in space group Pmma, lies 49 meV per atom below the crystal."]}, "run_times": {"this_property": ["r²SCAN single point with electric field gradients (8 atoms, 3,040 k-points): 2.9 min on 4 vCPUs (Intel Xeon).", "r²SCAN single point with electric field gradients on a coarser k-mesh as a check (8 atoms, 1,536 k-points): 3.1 min on 4 vCPUs (Intel Xeon).", "r²SCAN single point (8 atoms, 720 k-points): 28 s on 4 vCPUs (AMD EPYC).", "Together these used 26 vCPU-minutes."]}}